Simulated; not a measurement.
{"formula": "Ca2CoPt4Ge3", "space_group": "P-4m2", "property": "magnetic ground state among collinear orders", "method": {"name": "r²SCAN", "program": "dft", "known_error": "On metals of V to Ni other than oxides and halides in our tests, it told rightly whether a magnet has a net moment or is an antiferromagnet in 82 of 96, made strong magnets' net moments 14% too large on average, and gave moments to 13 of 22 that have no magnetic order. Its competing phases and elements may have used any of our builds. Put on one zero, their energies agreed within 0.13 meV per atom in nine of ten, but about one magnetic run in fifty ended in another state."}, "notes": ["The moments are spins alone, and a site's is that within a sphere whose radius is about 0.4 of its atom's shortest bond.", "A label such as Pt3 counts that element's sites, in the structure's order.", "The values with spin–orbit coupling rest on a further run, with no atom moved and the spins started along c. All the others leave it out.", "r²SCAN puts the magnetic metals Cr, Fe and Co too low in energy beside many of their compounds, so one that has been made can seem unstable, most of all where that element is among its competing phases.", "Plain r²SCAN's moments in the antiferromagnetic metals that we tested were about right where the measured ones are large, but 1 to 2 μB too high where those are about 2 μB or less. Plain r²SCAN also gives moments, small or large, to many metals that have no magnetic order."], "caution": "Some of these results are doubtful; see the notes after them.", "structure": {"cell": {"a": 4.157, "c": 10.542}, "sites": [["Ca", "2g", 0, 0.5, 0.2444], ["Co", "1a", 0, 0, 0], ["Pt", "1c", 0.5, 0.5, 0.5], ["Pt", "1d", 0, 0, 0.5], ["Pt", "2g", 0, 0.5, 0.8669], ["Ge", "1b", 0.5, 0.5, 0], ["Ge", "2g", 0, 0.5, 0.6379]], "relaxed_in": "r²SCAN", "starting_structure": "a calculated one from the Alexandria database"}, "values": {"magnetic_order": "antiferromagnetic", "kind_of_order_is_decided_in_this_method": false, "net_moment_μB_per_formula_unit": 0.0, "site_moments_μB": {"Co": [2.07, -2.07], "Pt3": [0.09, -0.09]}, "with_spin_orbit": {"sizes_of_spin_moments_μB": {"Co": 2.07}, "net_spin_moment_μB_per_formula_unit": 0.0}, "without_it_on_the_same_k_points": {"sizes_of_spin_moments_μB": {"Co": 2.06}, "net_spin_moment_μB_per_formula_unit": 0.15}, "list_of_orders": [{"order": "parallel spins", "energy_meV_per_magnetic_atom": 0}, {"order": "the ground state's order (spins opposed in none of the Co–Co pairs at 4.16 Å and all at 10.54 Å)", "energy_meV_per_magnetic_atom": 0.2}, {"order": "spins opposed in 1/4 of the Co–Co pairs at 4.16 Å and none at 10.54 Å", "energy_meV_per_magnetic_atom": 30}, {"order": "spins opposed in all of the Co–Co pairs at 4.16 Å and none at 10.54 Å", "energy_meV_per_magnetic_atom": 47}]}, "ground_state": {"method": "r²SCAN", "program": "dft", "energy_above_hull_meV_per_atom": 44}, "notes_on_the_results": {"notes": ["By their coarse meshes of k-points, the list's energies can be several meV off.", "The magnetic order is undecided, since the lowest states are too close to rank with confidence. One of them has a net moment of 1.9 μB per formula unit, and the values are for another. Spins are parallel out to 9.30 Å, and opposed in all of the Co–Co pairs at 10.54 Å and in all at 11.33 Å. The spins form alternating (001) layers, 10.5 Å apart.", "This is the lowest state found from eight collinear starts. The list's distances and energies, per Co, are from rougher runs with fewer k-points, on the structure relaxed from parallel spins. With the full k-points, and relaxed only where that promised a gain, this state lies 2.6 meV per Co below parallel spins. Relaxing this order promised next to no gain, so its structure is the one to which the parallel start relaxed. The list leaves out further states, from +50 up."]}}